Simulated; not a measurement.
{"step": "H in the O vacancy → the vacancy + H on a nearby anion, in a cell of charge +1", "site": "a vacancy of O", "place": "1.8 Å into the amorphous SiO₂ from interface 2, the N face, (000-1), of GaN under SiO₂", "stack": "SiO₂ on the polar faces of GaN", "series": ["the step H in the O vacancy → the vacancy + H on a nearby anion, in a cell of charge +1, at the O vacancy of amorphous SiO₂ in a stack of SiO₂ on the polar faces of GaN, by its depth at interface 2, the N face, (000-1), of GaN under SiO₂"], "model": "The clean cell has 266 atoms and is 11.5 × 11.5 Å in the plane. It repeats 12 Å of GaN and 13 Å of amorphous SiO₂, with no vacuum. In the plane the GaN has r²SCAN's lattice constant (a = 3.184 Å). The film is one small, fully bonded network of about 2.3 g/cm³, which stands in for the glass. Interface 1 has 12 Ga–O bonds to the film. Interface 2 has seven N–Si and four N–Ga bonds to the film, with four Ga atoms in the film beside it. Both faces' bonding was chosen by counting electrons, to fill every bond and to offset the crystal's polarisation. The cell has one threefold Ga atom and three threefold O atoms. The cell is one of 48 networks that were annealed by switching bonds under a model of springs, with six H atoms on chosen sorts of site. The learned potential PET-MAD relaxed the lowest, and r²SCAN chose among eight for a low energy, a clean gap, a small field in the channel and a usual density. The cell was aged until 47 anneals and pushes with PET-MAD proposed nothing that r²SCAN put 0.01 eV lower. r²SCAN then relaxed its atoms and its period. A real interface has many local structures, and this is only one.", "method": "Plane-wave PAW DFT in our DFT code, with waves that fade out about a cutoff of 510 eV and end at 561, the one k-point (¼, ¼, ¼) and 0.01 eV of Gaussian smearing. A model of springs sketched routes for this step, with its possible partners and the sides from which they meet. A learned potential followed those, and proposed 4 routes. The meta-GGA r²SCAN took a single point at each one's top, and relaxed the ends of the lowest 2, with all atoms free in a fixed lattice. It ran a climbing-image nudged elastic band of five inner images on 1 of them. The screened hybrid HSE06 then relaxed that route's ends and band again. The values in the double range-separated hybrid HISS are single points on HSE06's structures. A charge's periodic images are removed by this study's own solution of Komsa and Pasquarello's model for layered dielectrics. A band edge is the bulk's in the same functional, lined up by the potential in its layer. Every functional's start, top and end were solved with a search for lower electronic states. This is one step at one site of one model, and another mechanism can be lower. The energies have no vibrations, tunnelling or temperature.", "known_errors": "Against 10 measured activation energies of H₂'s reaction with dangling bonds and of the H's loss, with zero-point terms, HSE06 was 0.35 eV off on average (16% of their size). That missed our marks, but beat predicting no change between like cases. The others' mean misses were: HISS 0.36 eV (17%), r²SCAN 0.39 eV (18%). At the Si and Ge of a channel, its barriers counted from H₂ in the gas were on average 0.33 eV too low (21%), and its energies to free an H atom 0.48 eV too high (18%). Some of the measured barriers count from H₂ dissolved in the oxide, which could move that first error by 0.1 eV (6%) either way. Those are all in Si, SiGe, SiC or SiO₂, and no other material's, passivant's or step's energy was checked. In 162 cases drawn at random, a wider search from another seed found a top over 0.1 eV lower in r²SCAN for 11, by up to 1.05 eV (65% of its barrier). In 124 cases, VASP's r²SCAN barrier on the same structures differed by 0.01 eV on average (0.9%).", "conventions": "The reaction energy is the end's less the start's. Each is this route's own local minimum, with the reactants or the products side by side, and their lowest form can lie well under it. Atoms keep their numbers in the clean stack, but for added ones and the site's own H, which follow those, and z runs across the layers. Each near atom is given in one periodic image, so a bond may cross the cell's edge. An IAO charge is an atom's charge in our DFT code's intrinsic atomic orbitals. This thin cell's gap is wider than the bulk's, so it can hold a carrier on atoms that it would leave in a thick layer.", "bonds_in_HSE06": {"broken": ["Ga157–H267", "Si206–H267"], "formed": ["Ga157–Si206", "O249–H267"]}, "barrier_eV": {"HSE06": 1.38, "HISS": 1.58, "r²SCAN": 1.4}, "reverse_barrier_eV": {"HSE06": 0.98, "HISS": 1.09, "r²SCAN": 0.86}, "reaction_energy_eV": {"HSE06": 0.4, "HISS": 0.49, "r²SCAN": 0.53}, "agreement_of_the_functionals": {"spread_of_the_barrier": "0.20 eV, or 14% of HSE06's barrier", "all_give_the_reaction_energy_one_sign": true}, "paths": {"HSE06": {"distance_along_it_angstrom": [0.0, 0.07, 0.72, 1.46, 2.18, 2.88, 3.57], "uncorrected_energy_eV": [0.0, 0.0, 0.26, 1.37, 0.72, 0.52, 0.38], "lengths_angstrom": {"Ga157–Si206": [3.26, 3.26, 3.09, 2.84, 2.6, 2.53, 2.51], "Ga157–H267": [1.94, 1.95, 1.86, 1.98, 2.34, 2.88, 3.27], "Si206–H267": [1.51, 1.51, 1.55, 1.91, 2.35, 2.49, 2.66], "O249–H267": [2.56, 2.56, 2.12, 1.32, 0.98, 0.97, 0.98]}}, "r²SCAN": {"distance_along_it_angstrom": [0.0, 0.63, 1.38, 1.96, 2.47, 3.04, 3.61], "uncorrected_energy_eV": [0.0, 0.27, 1.38, 0.9, 0.77, 0.57, 0.51], "lengths_angstrom": {"Ga157–Si206": [3.24, 3.08, 2.82, 2.63, 2.55, 2.51, 2.5], "Ga157–H267": [1.91, 1.83, 1.96, 2.24, 2.56, 3.03, 3.27], "Si206–H267": [1.51, 1.56, 1.92, 2.31, 2.4, 2.55, 2.67], "O249–H267": [2.55, 2.11, 1.32, 0.99, 0.97, 0.98, 0.99]}}}, "hydrogen's_vibrations_in_r²SCAN": {"moving_atoms_with_all_others_held": ["H267"], "harmonic_modes_per_cm": {"start": [832, 905, 2043], "top": ["1224i", 1072, 1302], "end": [732, 1102, 3280]}, "zero_point_energy_to_add_eV": {"barrier": {"H": -0.087, "D": -0.062}, "reverse_barrier": {"H": -0.17, "D": -0.12}, "reaction_energy": {"H": 0.083, "D": 0.059}}}, "rates": {"about": "Estimates as (kT/h) exp(−barrier/kT), with any zero-point term above, and with no entropy or tunnelling. They are for atoms that already lie as at that end, so the supply of a reactant isn't in them. A barrier under 0.15 eV has none, nor has a path with no top between its ends, or an end that is held or that lies over a dip. The isotope ratio is from the harmonic partition functions of the modes above. An error of 0.1 eV is a factor of 18 at 125 °C, and of 6 at 400 °C.", "forward at 125 °C": {"log10_per_second": {"HSE06": -3.4, "HISS": -6.0, "r²SCAN": -3.7}, "spread_in_decades": 2.6, "rate_over_that_with_D_for_every_moving_H": 2.3}, "forward at 400 °C": {"log10_per_second": {"HSE06": 3.5, "HISS": 2.0, "r²SCAN": 3.3}, "spread_in_decades": 1.5, "rate_over_that_with_D_for_every_moving_H": 1.8}, "reverse at 125 °C": {"log10_per_second": {"HSE06": 2.7, "HISS": 1.3, "r²SCAN": 4.2}, "spread_in_decades": 2.9, "rate_over_that_with_D_for_every_moving_H": 4.5}, "reverse at 400 °C": {"log10_per_second": {"HSE06": 7.1, "HISS": 6.3, "r²SCAN": 8.0}, "spread_in_decades": 1.7, "rate_over_that_with_D_for_every_moving_H": 2.6}}, "electrons_in_HSE06": {"gap of GaN, eV": 3.21, "start": {"iao_charges": {"H267": -0.17, "Si206": 1.54, "Ga157": 1.07, "O249": -0.9}, "localised orbitals over the valence edge of GaN": [{"eV": 4.43, "spin": "both", "filling": 0.0, "largest_shares": {"Ga157": 0.13, "H267": 0.09, "N12": 0.06, "Si206": 0.04}}]}, "top": {"iao_charges": {"H267": 0.18, "Si206": 1.34, "Ga157": 0.87, "O249": -0.8}, "localised orbitals over the valence edge of GaN": [{"eV": 4.57, "spin": "both", "filling": 0.0, "largest_shares": {"Ga157": 0.08, "Si206": 0.06, "Ga144": 0.05, "H267": 0.05}}]}, "end": {"iao_charges": {"H267": 0.42, "Si206": 1.24, "Ga157": 0.74, "O249": -0.73}, "localised orbitals over the valence edge of GaN": [{"eV": -0.44, "spin": "both", "filling": 1.0, "largest_shares": {"Si206": 0.15, "Ga157": 0.12, "N12": 0.09, "N11": 0.06}}]}}, "ends_in_HSE06": {"start": [{"atom": "H267", "bonds_angstrom": {"Si206": 1.506, "Ga157": 1.943}, "bond_angles_degrees": [141.9]}, {"atom": "Si206", "bonds_angstrom": {"H267": 1.506, "O246": 1.608, "O251": 1.627, "N11": 1.743}, "bond_angles_degrees": [102.0, 107.6, 108.3, 110.1, 112.5, 116.0]}, {"atom": "Ga157", "bonds_angstrom": {"O158": 1.773, "O159": 1.783, "N12": 1.943, "H267": 1.943}, "bond_angles_degrees": [93.4, 101.7, 102.6, 102.8, 108.5, 138.8]}, {"atom": "O249", "bonds_angstrom": {"Si179": 1.654, "Si183": 1.658}, "bond_angles_degrees": [127.0]}], "end": [{"atom": "H267", "bonds_angstrom": {"O249": 0.983}}, {"atom": "Si206", "bonds_angstrom": {"O251": 1.662, "O246": 1.672, "N11": 1.771, "Ga157": 2.506}, "bond_angles_degrees": [100.0, 102.9, 103.8, 105.8, 109.5, 132.2]}, {"atom": "Ga157", "bonds_angstrom": {"O158": 1.805, "O159": 1.835, "N12": 2.129, "Si206": 2.506}, "bond_angles_degrees": [96.4, 97.0, 97.8, 112.2, 116.3, 132.6]}, {"atom": "O249", "bonds_angstrom": {"H267": 0.983, "Si183": 1.757, "Si179": 1.833}, "bond_angles_degrees": [104.0, 114.4, 129.0]}]}, "near_atoms_in_HSE06_angstrom": {"start": {"H267": [1.03, 0.01, 0.44], "O249": [-1.34, 0.09, -0.52], "Si206": [1.08, -1.36, 1.08], "Ga157": [0.84, 1.89, 0.87], "O246": [-0.38, -1.94, 0.74], "Si179": [-2.37, -0.18, 0.75], "O158": [0.19, 2.54, -0.65], "Si183": [-1.76, 0.5, -2.07], "O251": [2.28, -2.34, 0.58], "N11": [1.22, -1.2, 2.81], "O236": [-0.61, 1.14, -3.02], "O216": [-3.04, 1.3, 0.83], "N12": [0.38, 1.86, 2.76], "Ga24": [-0.15, 0.09, 3.4], "O159": [2.59, 2.21, 0.71], "O255": [3.47, -0.27, 0.78], "O210": [-2.39, -0.85, -2.71], "O164": [-3.51, -1.25, 0.45], "Si209": [-0.89, -3.49, 1.03], "O212": [-2.94, 1.59, -1.96], "Si186": [-0.31, 4.03, -0.25], "O213": [-1.45, 3.61, 0.9], "Si208": [3.73, 1.24, 1.21], "Si192": [3.84, -1.85, 0.9], "Ga27": [3.01, -0.69, 3.48], "Ga23": [0.8, -3.05, 3.5], "O171": [0.9, 4.78, 0.52]}, "top, those over 0.1 Å from the start": {"H267": [0.0, 0.0, 0.0], "O249": [-1.22, 0.05, -0.51], "Si206": [1.01, -1.23, 1.05], "Ga157": [0.84, 1.59, 0.84], "O251": [2.19, -2.26, 0.55], "O216": [-2.94, 1.28, 0.79]}, "end, those over 0.1 Å from the start": {"H267": [-0.89, -0.96, -0.65], "O249": [-1.39, -0.11, -0.65], "Si206": [1.1, -1.11, 1.1], "Ga157": [0.9, 1.37, 0.79], "O246": [-0.35, -1.84, 0.7], "Si179": [-2.4, -0.18, 0.88], "O158": [0.14, 2.38, -0.5], "Si183": [-1.85, 0.45, -2.25], "O251": [2.25, -2.2, 0.6], "O216": [-2.79, 1.36, 0.73], "O255": [3.57, -0.23, 0.78], "O210": [-2.39, -0.93, -2.85], "O212": [-3.04, 1.47, -1.97], "Si186": [-0.22, 3.92, -0.21], "O213": [-1.44, 3.75, 0.91]}}, "run_times": ["r²SCAN relaxation in our DFT code (266 atoms): 59 s on 16 vCPUs (AMD EPYC).", "r²SCAN single point with a search for lower states in our DFT code, 4 runs (266 atoms): 203 to 364 s each on 16 vCPUs (AMD EPYC, Intel Xeon, Intel Xeon 6975P-C).", "sketches of the reaction's routes from a model of springs: 5 s on 2 vCPUs (AMD EPYC).", "searches for saddles and their ends with a learned potential, and not DFT (266 atoms): 32 s on one shared H100.", "r²SCAN single point in our DFT code, 4 runs (266 atoms): 55 to 92 s each on 16 vCPUs (AMD EPYC, Intel Xeon).", "r²SCAN relaxation of a reaction's end in our DFT code, 4 runs (266 atoms): 80 to 150 s each on 16 vCPUs (AMD EPYC, Intel Xeon).", "r²SCAN elastic band in our DFT code (266 atoms): 2,044 s on 16 vCPUs (Intel Xeon).", "HSE06 relaxation in our DFT code (266 atoms): 371 s on 16 vCPUs (AMD EPYC).", "HSE06 single point with a search for lower states in our DFT code (266 atoms): 41 s on one H200.", "HSE06 relaxation of a reaction's end in our DFT code, 2 runs (266 atoms): 516 to 582 s each on 16 vCPUs (AMD EPYC 9755, Intel Xeon).", "HSE06 elastic band in our DFT code (266 atoms): 2,579 s on 32 vCPUs (Intel Xeon).", "HSE06 single point with a search for lower states in our DFT code, 3 runs (266 atoms): 781 to 885 s each on 32 vCPUs (AMD EPYC).", "HISS single point with a search for lower states in our DFT code, 3 runs (266 atoms): 724 to 2,015 s each on 32 vCPUs (AMD EPYC, Intel Xeon).", "HISS single point with a search for lower states in our DFT code (266 atoms): 93 s on one H200.", "r²SCAN displacements of hydrogen in our DFT code, 3 runs (266 atoms): 217 to 427 s each on 16 vCPUs (AMD EPYC, Intel Xeon)."]}